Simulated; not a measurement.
{"fragment": "HCl", "formula": "HCl", "covered_by": "Si*, 19 in the cell, or 16.2 a nm²", "face": "CoSi(100)", "about": "Part of a network of reactions for the thermal atomic layer deposition of CoSi on itself. The slab was cut from the crystal at rev-vdW-DF2's lattice (a = 4.419 Å), and is 7.5 Å thick, with its lowest 50% of atoms held and Co and Si outermost. In rev-vdW-DF2 it had the lowest surface energy, by only 1 to 3%, of 29 endings of 6 low-index faces that aren't polar, each in its smallest cell, at chemical potentials midway between those of the film's equilibria with its two neighbouring solids. In rev-vdW-DF2's tests of this slab with Cl, CO and an adatom, a finer k-mesh than the energies' moved an energy of adsorption by up to 0.008 eV (0.5%), a wider cell (where the site was the same) by 0.005 eV (0.3%), and more held layers by 0.01 eV (0.7%), where the percentages are of those energies' mean size. The clean slab has no moment in rev-vdW-DF2, but r²SCAN+rVV10 has a magnetic state that is 20 meV an atom lower, which isn't used.", "method": "Plane-wave PAW DFT in our DFT code. rev-vdW-DF2 made the structures and vibrations, from starts that learned potentials proposed, and r²SCAN+rVV10, optB88-vdW and RPBE are single points on those structures. optB88-vdW is close kin to rev-vdW-DF2, so their agreement shows little. RPBE has no dispersion, so it binds large fragments too weakly, to the slab and to each other. A star marks what is adsorbed. Energies are electronic, with no zero-point energy unless they say so. PET-MAD ran with D3 dispersion. The slab is Co48Si48, with its lowest 48 atoms held, in a cell of 1.17 nm² by 27.5 Å, with a dipole correction. Its k-mesh is 2×2 shifted for structures and 3×3 for energies, which are extrapolated from a Gaussian smearing of 0.2 eV. Each energy had a search for lower electronic states. rev-vdW-DF2's also tested for a magnet, and the other methods have spin only where it found one. In a bond or a structure the slab's atoms are marked (s) and the layer's (l), and z is from the slab's highest atom under the layer alone. Atoms count as bonded within 1.22 times the sum of their covalent radii plus 0.1 Å, and hollows of different stacking aren't told apart. Wavenumbers are with the slab held still, so by the reduced mass the stretch of a bond to one of its atoms is too low, by up to about half where that atom is much the lighter. The layer is held still too, so the stretch of a heavy atom's bond to one of its light atoms can be several times too low. The layer serves as the surface. Its atoms stay near their places in the lowest arrangement found in which all touch the slab, and none of the slab's moves by over about 1.8 Å. Each energy is taken against that layer alone. Whatever the equation names is added to the whole layer. Whether such a layer would form, or last at a process's temperature, isn't tested here.", "the_layer_alone_in_rev-vdW-DF2": {"copies_by_their_bonds": {"Si to 1 Co and 1 Si": 6, "Si to 2 Co and 2 Si": 3, "Si to 1 Co": 3, "Si to 1 Si": 3, "Si to 2 Co and 3 Si": 2, "Si to 1 Co and 2 Si": 1, "Si to 2 Co and 1 Si": 1}, "contacts_of_bonding_length_between_copies": {"Si–Si": 30}}, "known_errors": ["Against 9 binding energies of H, O and small molecules on Ru, Rh and Ir, derived from measurements, the mean absolute error was 0.33 eV (29% of the mean size) in rev-vdW-DF2, 0.49 (43%) in r²SCAN+rVV10, 0.33 (29%) in optB88-vdW and 0.29 (25%) in RPBE. In rev-vdW-DF2, all of them were too strong. RPBE's error is mostly that of NH₃ and two alkanes, which it binds too weakly or not at all. In rev-vdW-DF2, 7 differences between them of over 0.2 eV (0.61 on average) were 25% off, and 100% had the right sign. So rev-vdW-DF2 missed our pass mark (0.2 eV and 25%, with differences under 50% off and 85% right in sign). Trends between faces are barely tested. No measured case had a halogen, a precursor or a large ligand, or was on Mo or a compound.", "That check is of clean faces. Among spectators only two values were checked, water's binding among O on Ru and CO's barrier to burning among O on Rh (with 0.44 of a layer, against the measured 0.5), and the mean absolute error was 0.18 eV (20% of the mean size) in rev-vdW-DF2, 0.33 (37%) in r²SCAN+rVV10, 0.18 (21%) in optB88-vdW and 0.27 (30%) in RPBE. These are too few for a pass.", "A lower arrangement may exist. A fragment that is no step's reactant has seldom had such a start.", "Of 161 random states and tops on covered faces, a search twice as long from another seed found one lower by over 0.1 eV for 29 (18%), by 1.12 eV at most, and only a higher one for 25. It found one for 1 of the 2 that had none.", "In 14 random cases with no spin in the narrower cells, VASP's r²SCAN+rVV10 gave the saddles' heights over their two ends within 0.008 eV of this program's on average (1.0% of their mean size), and 0.04 eV at worst."], "search": "The learned potential PET-MAD relaxed 32 starts, and then 16 changes to the lowest. Another learned potential relaxed the lowest again, with more starts. DFT relaxed 5 of the proposed structures.", "reaction": "HCl(g) → HCl*", "its_energy_eV": {"covered": {"r²SCAN+rVV10": -0.78, "optB88-vdW": -0.86, "RPBE": -0.44, "signs": "agree"}, "clean": {"rev-vdW-DF2": -0.47, "r²SCAN+rVV10": -0.57, "optB88-vdW": -0.47, "RPBE": -0.04}}, "rise_from_the_clean_face_eV": {"rev-vdW-DF2": -0.23, "r²SCAN+rVV10": -0.21, "optB88-vdW": -0.4, "RPBE": -0.4, "range": "0.19 eV, 61% of their mean size (0.19 eV without RPBE)", "signs": "agree"}, "in_rev-vdW-DF2": {"bonded": "no bond to the slab", "bonded_on_the_clean_face": "Cl to 1 Co", "bonds_to_the_slab_Å": "none, and the nearest contact is 2.32 Å", "own_bonds_Å": {"Cl1–H2": 1.33}, "bader_charge_e": -0.11, "bader_charges_e": {"Cl1": -0.37, "H2": 0.26}, "work_function_eV": {"the_layer_alone": 4.51, "with_it": 5.01}, "wavenumbers_cm-1": "23 43 71 423 426 2237", "structure_Å": "Cl1 0.00 0.00 5.24; H2 -0.92 -0.78 4.67"}, "notes": ["HCl* is bound differently on the clean face (Cl to 1 Co), so the two faces' values are of unlike states."], "doubts": ["Some of these results are doubtful; see the notes after them."], "notes_on_the_results": {"doubts": ["HCl* moves distant atoms of the slab or the layer by up to 0.64 Å, so its energy may include a change of the face itself.", "The layer itself may not last. In rev-vdW-DF2 a structure of it in which a copy rose out of contact with the slab lay 0.44 eV lower, and was set aside."]}, "run_times": ["a search for a fragment's layers with the learned potential PET-MAD (120 atoms): 4,148 s on 16 vCPUs (AMD EPYC).", "anneals by molecular dynamics, and relaxations with a learned potential, and not DFT (115 atoms): 154 s on one shared H100.", "relaxations with a learned potential, and not DFT, 2 runs (115 to 117 atoms): 2 to 9 s each on one shared H100.", "rev-vdW-DF2 relaxation of a slab in our DFT code, 10 runs (115 to 117 atoms): 152 to 237 s each on 16 vCPUs (AMD EPYC, Intel Xeon).", "rev-vdW-DF2 single point on a slab in our DFT code, with a search for lower electronic states, 4 runs (115 to 117 atoms): 35 to 911 s each on 16 vCPUs (AMD EPYC).", "a search for a fragment's poses with the learned potential PET-MAD (117 atoms): 291 s on 16 vCPUs (AMD EPYC).", "r²SCAN+rVV10 single point on a slab in our DFT code, with a search for lower electronic states, 2 runs (115 to 117 atoms): 204 to 249 s each on 16 vCPUs (AMD EPYC).", "optB88-vdW single point on a slab in our DFT code, with a search for lower electronic states, 2 runs (115 to 117 atoms): 83 to 147 s each on 16 vCPUs (Intel Xeon).", "RPBE single point on a slab in our DFT code, with a search for lower electronic states, 2 runs (115 to 117 atoms): 56 to 98 s each on 16 vCPUs (AMD EPYC, Intel Xeon).", "rev-vdW-DF2 force constants of an adsorbate by finite differences in our DFT code (117 atoms): 507 s on 16 vCPUs (Intel Xeon)."]}